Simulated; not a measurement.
{"formula": "Li3PuBr8", "space_group": "C2/m", "property": "relaxed structure and formation energy", "method": {"name": "r²SCAN+rVV10", "program": "dft", "known_error": "On compounds of Pa to Cm in our tests, with or without rVV10, it missed over 50 measured formation enthalpies by 0.07 to 0.08 eV per atom and 147 volumes by 2.2% on average."}, "notes": ["A learned potential took the relaxation's first steps, and DFT finished it. No distortion of lower symmetry was looked for, except any that an order of spins or orbitals brings, so the crystal may be unstable against one.", "The values with spin–orbit coupling rest on a further run, with no atom moved and the spins started along c. All the others leave it out. With Pa to Cm we haven't tested the coupling's effect on the formation energy against measurement, and it can differ much between functionals and between programs.", "The hull is built from a list of measured and predicted phases of these elements, in the same method. Most of those were relaxed by a learned potential and then loosely by DFT, which in a few left the potential's cell as it was.", "In our tests the cohesive energies of Th to Cm missed by up to 1 eV per atom.", "The density takes Pu's mass number as 244.", "The states at the Fermi level are averaged over about 0.1 eV.", "A label such as Li1 counts that element's sites, in the structure's order.", "The formation energy is relative to bcc Li, distorted δ-Pu (not its usual form, antiferromagnetic in r²SCAN+rVV10, unlike the real metal) and solid Br₂.", "Our list of phases has no other structure of this formula, so none was compared.", "A partly filled 5f shell has several states in r²SCAN, and a calculation can end in one that is up to 0.1 eV per atom above the lowest, with another gap and another ranking of the magnetic orders.", "The moments on plutonium are the spins alone, without the orbital moment, which opposes the spin and is usually as large or larger. The real moments on plutonium, and their order, may be quite different, or they may vanish.", "Plutonium has no stable isotope, so this crystal is radioactive.", "r²SCAN+rVV10 can give a metal moments that are too large, or that the real one lacks, and can choose the wrong order."], "structure": {"cell": {"a": 13.84, "b": 7.895, "c": 7.654, "beta": 128.65}, "sites": [["Li", "2a", 0, 0, 0], ["Li", "4e", 0.25, 0.25, 0], ["Pu", "2b", 0, 0.5, 0], ["Br", "4i", 0.2401, 0, 0.2185], ["Br", "4i", 0.2469, 0, 0.7502], ["Br", "8j", 0.0037, 0.2529, 0.2577]], "relaxed_in": "r²SCAN+rVV10", "before_relaxation": {"source": "a calculated one from the Alexandria database", "space_group": "C2/m", "cell": {"a": 14.017, "b": 8.089, "c": 8.325, "beta": 124.96}, "sites": [["Li", "2a", 0, 0, 0], ["Li", "4e", 0.25, 0.25, 0], ["Pu", "2b", 0, 0.5, 0], ["Br", "4i", 0.2249, 0, 0.1716], ["Br", "4i", 0.2633, 0, 0.7682], ["Br", "8j", 0.0003, 0.2636, 0.2324]]}}, "values": {"formation_energy_eV_per_atom": -1.443, "energy_above_hull_meV_per_atom": 93, "cohesive_energy_eV_per_atom": 3.15, "band_gap_eV": 0.0, "states_at_fermi_level_per_eV_per_atom": 0.46, "unenhanced_sommerfeld_coefficient_mJ_per_K2_per_mol_of_atoms": 1.08, "density_g_per_cm3": 4.6, "volume_Å3_per_atom": 27.22, "magnetic_order": "ferromagnetic", "kind_of_order_is_decided_in_this_method": true, "net_moment_μB_per_formula_unit": 3.0, "formation_energy_with_spin_orbit_eV_per_atom": -1.451, "band_gap_with_spin_orbit_eV": 0.0, "states_at_fermi_level_with_spin_orbit_per_eV_per_atom": 0.54, "dimensions_of_bonding": 2, "is_polar": false, "nearest_neighbours_Å": {"Li–Br": 2.63, "Pu–Br": 2.75}, "neighbours": {"Li1": "6 Br (2 at 2.63 and 4 at 2.78 Å) [LiBr₆ octahedron, angles 85 to 95°]", "Li2": "6 Br (2 at 2.65, 2 at 2.73 and 2 at 2.75 Å) [LiBr₆ octahedron, angles 85 to 95°]", "Pu": "6 Br at 2.75 Å [PuBr₆ octahedron, angles 87 to 93°]", "Br1": "3 Li (1 at 2.63 and 2 at 2.65 Å)", "Br2": "2 Li at 2.73 Å and 1 Pu at 2.75 Å", "Br3": "2 Li at 2.75 and 2.78 Å and 1 Pu at 2.75 Å"}, "shortest_distances_of_other_pairs_Å": {"Li–Li": 3.95, "Li–Pu": 3.95}, "lowest_mixture_of_other_formulas": [{"formula": "Li2PuBr6", "space_group": "C2/m", "share_of_atoms": 0.75, "formation_energy_eV_per_atom": -1.662, "structure_is_by_analogy": true}, {"formula": "LiBr", "space_group": "Fm-3m", "share_of_atoms": 0.167, "formation_energy_eV_per_atom": -1.736, "structure_is_from": "the Materials Project"}, {"formula": "Br2", "share_of_atoms": 0.083}], "energy_above_that_mixture_meV_per_atom": 93}, "notes_on_the_results": {"notes": ["Through its 6 Br, each Li shares edges with 4 Li and 2 Pu. Through its 6 Br, Pu shares edges with 6 Li.", "The strongest bonds, judged by their lengths, form layers, and the shortest contact between those is Br–Br at 3.70 Å.", "Its Fermi level lies about 0.2 eV below a gap of about 0.6 eV, with 1 hole between them for every 12 atoms. r²SCAN puts the filled 5f levels of plutonium too high and the empty ones too low, which can close a gap, and then makes its magnetic order unreliable. Such salts are usually insulators, so the real crystal may well have a gap."]}, "run_times": {"relaxation_and_ground_state": ["The learned potential PET-OMat, first guess at the structure, which DFT may not use (12 atoms): 10 s on 4 vCPUs (AMD EPYC).", "r²SCAN+rVV10 single point (12 atoms, 3×3×3 k-mesh, spin-polarised): 2.4 min on 4 vCPUs (Intel Xeon).", "r²SCAN+rVV10 single point, 17 runs (spin-polarised): from 21 s (24 atoms, 36 k-points, light settings) to 9.2 min (48 atoms, 48 k-points, light settings) on 16 vCPUs, summing to 27 min.", "r²SCAN+rVV10 relaxation, with its SCF unconverged (12 atoms, 60 k-points, spin-polarised, 6 steps): 9.4 min on 16 vCPUs (Intel Xeon).", "r²SCAN+rVV10 relaxation, 9 runs (spin-polarised): from 3.4 min (12 atoms, 336 k-points, 2 steps) to 2.7 h (48 atoms, 84 k-points, 11 steps) on 16 vCPUs (Intel Xeon), summing to 5.6 h.", "r²SCAN+rVV10 single point with band energies, 2 runs (12 atoms, 336 k-points, spin-polarised): 95 s (bands at 12 k-points) and 2.3 min (bands at 213 k-points) on 16 vCPUs (Intel Xeon).", "r²SCAN+rVV10 single point with density of states (12 atoms, 60 k-points, 480-point k-mesh for the density of states, spin-polarised): 39 s on 16 vCPUs (AMD EPYC).", "r²SCAN+rVV10+SOC single point with density of states (12 atoms, 60 k-points, 480-point k-mesh for the density of states): 7.2 min on 16 vCPUs (Intel Xeon).", "Together these used 102 vCPU-hours."]}}